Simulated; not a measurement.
{"material": "amorphous Y₅₆Si₄₄ oxynitride with 5% N", "family": "amorphous high-κ oxides", "design": {"base": "Y", "second": "Si", "second_percent": 44, "third": null, "third_percent": 0, "fourth": null, "fourth_percent": 0, "nitrogen": 5}, "nominal_atomic_percent": {"N": 3.13, "O": 59.53, "Si": 16.43, "Y": 20.91}, "method": "The learned potential PET-MAD-S 1.6 cooled 6 melts of about 100 atoms (starting temperature 3900 to 4300 K) at 85 to 95 K/ps, with its pressure corrected to DFT's, to 45% of their starting temperature, and then to 300 K in a few ps. r²SCAN+rVV10 then relaxed each glass's atoms and volume at 0 K. Springs kept the hot anions from pairing. So fast a quench leaves more disorder than a real glass has, and the composition may really crystallise or unmix. VASP then calculated the cells in r²SCAN+rVV10 at one k-point, without spin. A cell counts as relaxed if no force is over 0.15 eV/Å. A learned potential proposes how the ions follow a strain or a field, and directions in which it slides are pinned. That can leave one cell's modulus a fifth too high. The moduli are Voigt's averages, an upper bound. Neighbours are counted within 1.32 times the cation's usual distance to its three nearest anions, and their means are over the cations. The mean bond length averages each kind of bond's median. The formation energy is from the elements' crystals and molecules, whose runs had their own cutoff and k-meshes, with no correction. The electrons' responses are plain r²SCAN's. The spectrum is of independent electrons on a finer mesh, with the empty bands raised by HSE06's shift. Tauc's line is fitted where α is 30,000 to 200,000 per cm, and no gap is given where it ends well below the cells' lowest transitions. The index is at 633 nm, from ε∞ in a finite field, with that spectrum's dispersion.", "check_against_measurements": {"summary": "Against measurements on dense films and bulk glasses of oxides and oxynitrides, this method's mean error, and its root-mean-square error in a change, were: density 1% low and 5% (45 cases); Young's modulus 18% low and 21% (29 cases); index 1% high and 3% (34 cases); dielectric constant κ 3% low and 37% (76 cases); Tauc gap 13% low and 23% (31 cases, and 1 with no value). Over amorphous materials of all sorts, they were 1% high and 2% for 50 bond lengths, and 1% high and 13% for 53 coordination numbers. No formation energy or thermal conductivity was compared.", "properties": {"density": {"bar": "met", "least_change_taken_as_resolved": "12%"}, "Young's modulus": {"bar": "missed, with an error in a change of 21% (23% among films), against a bar of 11% and 64% for predicting no change", "least_change_taken_as_resolved": "26%"}, "refractive index": {"bar": "missed, with an error in a change of 4.1% among films, against a bar of 3.5% and 19% for predicting no change", "least_change_taken_as_resolved": "7%"}, "dielectric constant κ": {"bar": "missed, with an error in a change of 37% (45% among films), against a bar of 15% and 90% for predicting no change", "least_change_taken_as_resolved": "57%"}, "Tauc gap": {"bar": "missed, with an error in a change of 23%, against a bar of 9% and 39% for predicting no change", "least_change_taken_as_resolved": "26%"}, "mean bond length": {"bar": "missed, with an error in a change of 2.7% among films, against a bar of 2% and 22% for predicting no change", "least_change_taken_as_resolved": "4%"}, "mean coordination number": {"bar": "missed, with an error in a change of 13% (15% among films), against a bar of 10% and 69% for predicting no change", "least_change_taken_as_resolved": "17%"}}}, "density_g_per_cm3": {"mean": 4.101, "standard_error": 0.036, "cells": 6}, "youngs_modulus_gpa": {"mean": 101.009, "standard_error": 4.065, "cells": 6}, "refractive_index": {"mean": 1.813, "standard_error": 0.006, "cells": 4}, "static_dielectric_constant": {"mean": 11.809, "standard_error": 0.144, "cells": 4}, "tauc_gap_ev": {"mean": 5.561, "standard_error": 0.236, "cells": 4}, "mean_coordination": {"mean": 5.397, "standard_error": 0.049, "cells": 6}, "mean_bond_length_angstrom": {"mean": 2.098, "standard_error": 0.007, "cells": 6}, "formation_energy_ev_per_atom": {"mean": -3.38, "standard_error": 0.014, "cells": 6}, "reuss_lower_bound_on_youngs_modulus_gpa": 90.506, "neighbours": {"N": {"Si": {"number": 1.579, "median_distance_angstrom": 1.679}, "Y": {"number": 2.368, "median_distance_angstrom": 2.406}}, "O": {"Si": {"number": 1.025, "median_distance_angstrom": 1.632}, "Y": {"number": 2.151, "median_distance_angstrom": 2.318}}, "Si": {"N": {"number": 0.303, "median_distance_angstrom": 1.679}, "O": {"number": 3.697, "median_distance_angstrom": 1.632}}, "Y": {"N": {"number": 0.36, "median_distance_angstrom": 2.406}, "O": {"number": 6.144, "median_distance_angstrom": 2.318}}}, "spectrum": {"note": "Near and below the gap it includes the defect states that so fast a quench leaves.", "photon_energy_ev": [4.6, 5.1, 5.6, 6.1, 6.6, 7.1, 7.6, 8.1, 8.6], "epsilon_2": [0.0, 0.006, 0.044, 0.192, 0.404, 0.875, 1.736, 2.454, 3.122]}, "notes_on_the_results": {"remarks": ["HSE06's highest filled and lowest empty levels at Γ, which may be a defect's, lie 4.87, 5.26, 4.58, 5.05 eV apart in the cells. It puts the six levels on each side of the gap 1.07 eV further apart, on average, than r²SCAN does.", "Tauc's line is fitted to the cells' mean r²SCAN spectrum of independent electrons, raised by that much, where α is 30,000 to 200,000 cm⁻¹. α first reaches 10,000 cm⁻¹ at 5.75 eV and 100,000 cm⁻¹ at 6.90 eV.", "The cells' own indices are 1.803, 1.818, 1.828, 1.804, and those cells' mean density is 4.125 g/cm³."]}, "run_times": ["melt and quench on the learned potential PET-MAD-S 1.6 (with VASP's single points, to correct its pressure), 6 runs (99 to 102 atoms): 3,904 to 12,488 s each on 4 vCPUs (AMD EPYC, Intel Xeon).", "r²SCAN+rVV10 relaxation in VASP, 6 runs (99 to 102 atoms): 410 to 747 s each on 16 vCPUs (AMD EPYC).", "r²SCAN response to a field in VASP, 4 runs (99 to 102 atoms): 1,742 to 2,207 s each on 16 vCPUs (AMD EPYC).", "r²SCAN+rVV10 force constants in VASP, 4 runs (99 to 102 atoms): 668 to 1,056 s each on 16 vCPUs (AMD EPYC).", "r²SCAN+rVV10 elastic constants in VASP, 6 runs (99 to 102 atoms): 824 to 1,158 s each on 16 vCPUs (AMD EPYC, Intel Xeon).", "HSE06 levels in VASP, 4 runs (99 to 102 atoms): 247 to 306 s each on 16 vCPUs (AMD EPYC).", "r²SCAN optical spectrum in VASP, 4 runs (99 to 102 atoms): 865 to 1,136 s each on 16 vCPUs (AMD EPYC)."]}